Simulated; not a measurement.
{"formula": "CoNiPd2", "space_group": "P4/mmm", "property": "Bader charges", "method": {"name": "r²SCAN, with Bader's analysis of the density", "program": "our DFT code", "known_error": "In our tests on over 100 crystals, our DFT code's and VASP's mean charges of an element differed by 0.01 e in the median, and by about 0.3 e at most, in perchlorates, where our DFT code's match a calculation with all the electrons."}, "notes": ["A Bader charge is not an oxidation state: in a salt it's usually smaller, and in an alloy it also counts how the atoms share the space.", "Our own script averages the atoms' charges, and gives any maximum of the density on a bond between two like atoms of a non-metal or metalloid to those atoms.", "Electrons between the atoms, as in an electride, count as an atom's unless the density has a maximum there.", "The remaining notes are on the crystal's structure and ground state.", "r²SCAN puts the magnetic metals Cr, Fe and Co too low in energy beside many of their compounds, so one that has been made can seem unstable, most of all where that element is among its competing phases.", "r²SCAN can give a metal moments that are too large, or that the real one lacks, and can choose the wrong order."], "values": {"mean_charges_e": {"Co": 0.51, "Ni": 0.2, "Pd": -0.36}, "mean_basin_volumes_Å3": {"Co": 10.6, "Ni": 11.1, "Pd": 15.4}}, "structure": {"cell": {"a": 3.932, "c": 3.403}, "sites": [["Co", "1a", 0, 0, 0], ["Ni", "1c", 0.5, 0.5, 0], ["Pd", "2e", 0, 0.5, 0.5]], "relaxed_in": "r²SCAN", "starting_structure": "a calculated one from the Alexandria database"}, "ground_state": {"method": "r²SCAN", "program": "our DFT code", "energy_above_hull_meV_per_atom": 55, "magnetic_order": "ferromagnetic"}, "run_times": {"this_property": ["Our DFT code, r²SCAN single point with Bader charges (4 atoms, 4,056 k-points, spin-polarised): 52 s on 4 vCPUs (AMD EPYC)."]}}